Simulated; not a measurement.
{"formula": "SrLaAuSe2S", "space_group": "Cmcm", "property": "Raman spectrum", "method": {"name": "harmonic modes at Γ, from force constants by displacements in r²SCAN+rVV10, and Born charges and Raman tensors by perturbation theory in r²SCAN, with Placzek's formula for a powder's areas at 532 nm and 300 K, off resonance", "program": "The DFT code, with our own scripts for the modes, their symmetries and their areas", "known_error": "In our tests on 40 insulators, half of 110 measured Raman lines were met within 1.4%, and nine in ten within 7%; the line of largest area was the one that is measured strongest in 8 of 10 crystals (whose spectra we took from memory), and no efficiency was set against a measured one."}, "notes": ["Strongest means of largest area. Widths aren't calculated, and a narrow line may stand taller.", "Only a few kinds of bond are examined in naming a mode's motion, so it may also stretch others.", "The values leave out spin–orbit coupling.", "The remaining notes are on the crystal's structure and ground state.", "The gap in r²SCAN+rVV10 is typically 20 to 30% too narrow, by our tests."], "caution": "Some of these results are doubtful; see the notes after them.", "values": {"lines_allowed_by_symmetry": 15, "strongest_line_cm-1": 170, "strongest_line_percent_of_area": 35, "strongest_line_efficiency_1e-9_per_cm_per_sr": 1200, "total_efficiency_1e-9_per_cm_per_sr": 3600, "lines": [{"frequency_cm-1": 18, "symmetry": "B1g", "area_percent_of_strongest": null, "kinetic_energy_and_motion": "Au 99%"}, {"frequency_cm-1": 47, "symmetry": "Ag", "area_percent_of_strongest": null, "kinetic_energy_and_motion": "Au 85%"}, {"frequency_cm-1": 54, "symmetry": "B3g", "area_percent_of_strongest": 12, "kinetic_energy_and_motion": "Au 89%"}, {"frequency_cm-1": 68, "symmetry": "B3g", "area_percent_of_strongest": 5, "kinetic_energy_and_motion": "Sr 74%, Se 26%"}, {"frequency_cm-1": 76, "symmetry": "B1g", "area_percent_of_strongest": 6, "kinetic_energy_and_motion": "Sr 75%, Se 20%"}, {"frequency_cm-1": 97, "symmetry": "Ag", "area_percent_of_strongest": 17, "kinetic_energy_and_motion": "Sr 87%"}, {"frequency_cm-1": 117, "symmetry": "B2g", "area_percent_of_strongest": 25, "kinetic_energy_and_motion": "Se 100%"}, {"frequency_cm-1": 127, "symmetry": "B1g", "area_percent_of_strongest": 19, "kinetic_energy_and_motion": "Se 79%, Sr 20%"}, {"frequency_cm-1": 136, "symmetry": "B3g", "area_percent_of_strongest": "<1", "kinetic_energy_and_motion": "Se 75%, Sr 22%"}, {"frequency_cm-1": 147, "symmetry": "Ag", "area_percent_of_strongest": 27, "kinetic_energy_and_motion": "Se 93%"}, {"frequency_cm-1": 170, "symmetry": "Ag", "area_percent_of_strongest": 100, "kinetic_energy_and_motion": "Se 79%; stretches Au–Se"}, {"frequency_cm-1": 174, "symmetry": "B3g", "area_percent_of_strongest": 39, "kinetic_energy_and_motion": "Se 89%; stretches Au–Se"}, {"frequency_cm-1": 193, "symmetry": "B1g", "area_percent_of_strongest": 3, "kinetic_energy_and_motion": "S 94%; stretches Au–S"}, {"frequency_cm-1": 230, "symmetry": "Ag", "area_percent_of_strongest": 32, "kinetic_energy_and_motion": "S 86%; stretches Au–S"}, {"frequency_cm-1": 246, "symmetry": "B3g", "area_percent_of_strongest": "<1", "kinetic_energy_and_motion": "S 97%"}], "optical_modes_by_where_symmetry_allows_them": {"Raman": "5Ag + 4B1g + B2g + 5B3g", "infrared": "6B1u + 6B2u + 4B3u", "neither Raman nor infrared": "2Au"}, "mean_electronic_permittivity": 7.17}, "structure": {"cell": {"a": 4.209, "b": 13.619, "c": 10.739}, "sites": [["Sr", "4c", 0, 0.2572, 0.25], ["La", "4a", 0, 0, 0], ["Au", "4c", 0, 0.5266, 0.25], ["Se", "8f", 0, 0.3492, 0.5653], ["S", "4c", 0, 0.9156, 0.25]], "relaxed_in": "r²SCAN+rVV10", "starting_structure": "a calculated one from the Open Quantum Materials Database"}, "ground_state": {"method": "r²SCAN+rVV10", "program": "dft", "energy_above_hull_meV_per_atom": 78, "magnetic_order": "none"}, "notes_on_the_results": {"notes": ["Its lines under 50 cm⁻¹ aren't counted among the strongest, in the shares or in the efficiencies. They lie close to the laser's own line, and their areas go nearly as the inverse square of an unsure frequency. As calculated, and in percent of the strongest line above 50 cm⁻¹, those areas are 530 at 18 and 38 at 47 cm⁻¹.", "In the vibration at 170 cm⁻¹, with the largest move of an atom taken as 0.1 Å, the first-order changes of length include +0.06 Å for Au–S (2.59 Å long), −0.12 Å for Au–Se (2.61 Å long), +0.03 Å for La–S (2.92 Å long), −0.06 Å for Sr–S (3.01 Å long), −0.04 Å for La–Se (3.02 Å long) and 0.00 to +0.08 Å for Sr–Se (3.24 to 3.61 Å long, and changing most at 3.61).", "With a least direct gap of only 1.58 eV in r²SCAN+rVV10, the Raman strengths are rough, and in our test a gap of 1.2 eV gave ZnO the wrong strongest line. They grow fast as a gap narrows, so any error in the gap shows in them, and a laser of 2.33 eV that is near the real gap, or above it, gives other strengths, by resonance.", "The lowest frequency is too near zero to tell whether the crystal would distort, since for such a vibration a real one under 20 cm⁻¹ can't be told from an imaginary one.", "The polar mode at 10 cm⁻¹ is so soft that a small error in the forces would move it far.", "In its harmonic spectrum, by frozen waves, a mode at Γ or on the zone's boundary is too soft, beside the calculation's noise, to be sure of its frequency or that it's real."]}, "run_times": {"this_property": ["r²SCAN+rVV10 finite-difference Γ-point phonons with their ground state (12 atoms, 81 k-points): 1.9 min on 16 vCPUs (Intel Xeon).", "r²SCAN DFPT permittivity and Born charges with their ground state (12 atoms, 81 k-points, further k-points of its own for the field's response): 72 s on 16 vCPUs (AMD EPYC).", "r²SCAN DFPT Raman tensors and χ⁽²⁾ with their ground state (12 atoms, 108 k-points, 400-point k-mesh for the density and further k-points of its own for the field's response): 8.3 min on 16 vCPUs (Intel Xeon).", "Together these used 3.1 vCPU-hours."]}}